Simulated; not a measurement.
{"formula": "YMgZn", "space_group": "P6_3/mmc", "property": "plasma frequency and Fermi velocity", "method": {"name": "r²SCAN", "program": "The DFT code and BoltzTraP2 26.3.1", "known_error": "In our tests on 28 metals, its plasma frequencies missed the measured ones by 13% in the median and were mostly too high, most of all in the magnets Fe and FeSn, at 1.7 and 2.6 times the measured."}, "notes": ["BoltzTraP2 interpolated the bands from 296 irreducible k-points. The sums over the Fermi surface are at 300 K, without spin–orbit coupling. The plasma frequency is Drude's, unscreened. All electrons are taken to have one mean free path λ, which isn't calculated. Correlations that make electrons heavier are left out."], "structure": {"cell": {"a": 5.021, "c": 6.117}, "sites": [["Y", "2c", "1/3", "2/3", 0.25], ["Mg", "2a", 0, 0, 0], ["Zn", "2d", "1/3", "2/3", 0.75]], "relaxed_in": "r²SCAN", "starting_structure": "a calculated one from the Open Quantum Materials Database"}, "values": {"plasma_frequency_eV": 4.44, "rms_fermi_velocity_1e5_m_per_s": 5.48, "resistivity_times_mean_free_path_1e-16_ohm_m2": 14.4, "lowest_plasma_frequency_eV": 4.17, "highest_plasma_frequency_eV": 4.94, "resistivity_times_mean_free_path_along_best_axis_1e-16_ohm_m2": 12.1, "resistivity_times_mean_free_path_along_worst_axis_1e-16_ohm_m2": 15.9}, "ground_state": {"method": "r²SCAN", "program": "dft", "energy_above_hull_meV_per_atom": 21, "magnetic_order": "none"}, "notes_on_the_results": {"notes": ["The plasma frequency is 4.17 eV in the ab plane and 4.94 along c, with a root mean square of 4.44. On their own k-mesh, these sums have 0.56 states per eV and atom at the Fermi level.", "The resistivity times λ is 15.9 × 10⁻¹⁶ Ω m² in the ab plane and 12.1 along c, with a harmonic mean of 14.4.", "The remaining notes are on the crystal's structure and ground state.", "The crystal lies 21 meV per atom above another structure of this formula, one from the Materials Project in space group P-62m."]}, "run_times": {"this_property": ["r²SCAN single point with band energies, 2 runs (6 atoms, 448 k-points): 6 s (bands at 126 k-points) and 7 s (bands at 60 k-points) on 4 vCPUs (AMD EPYC).", "r²SCAN single point with band energies, 3 runs (6 atoms, 448 k-points): from 5 s (bands at 296 k-points) to 11 s (bands at 320 k-points) on 16 vCPUs (Intel Xeon), summing to 25 s.", "BoltzTraP2, band interpolation and Boltzmann transport, 3 runs (6 atoms, 4 bands): from 5 s (60 irreducible k-points) to 5 s (296 irreducible k-points) on 4 vCPUs (AMD EPYC), summing to 15 s.", "Together these used 8.5 vCPU-minutes."]}}